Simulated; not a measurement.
{"formula": "Rb4B9Se9", "space_group": "P-1", "property": "relaxed structure and formation energy", "method": {"name": "r²SCAN", "program": "dft", "known_error": "On compounds other than oxides and halides in our tests, it missed measured formation enthalpies by 0.06 eV per atom and volumes by 1.6% on average. Its competing phases and elements may have used any of our builds. Put on one zero, their energies agreed within 0.13 meV per atom in nine of ten, but about one magnetic run in fifty ended in another state."}, "notes": ["The hull is built from a list of measured and predicted phases of these elements, in the same method. Most of those were relaxed by a learned potential and then loosely by DFT, which in a few left the potential's cell as it was.", "A label such as Rb1 counts that element's sites, in the structure's order.", "The formation energy is relative to bcc Rb, α-rhombohedral B and trigonal Se.", "Our list of phases has no other structure of this formula, so none was compared.", "The gap in r²SCAN is typically 20 to 30% too narrow, by our tests."], "values": {"formation_energy_eV_per_atom": -0.694, "energy_above_hull_meV_per_atom": 0, "cohesive_energy_eV_per_atom": 4.4, "band_gap_eV": 2.67, "gap_is_direct": false, "least_direct_gap_eV": 2.76, "density_g_per_cm3": 3.42, "volume_Å3_per_atom": 25.38, "magnetic_order": "none", "dimensions_of_bonding": 3, "is_polar": false, "nearest_neighbours_Å": {"B–B": 1.76, "B–Se": 1.9, "Rb–Se": 3.45}, "neighbours": {"Rb1": "8 Se at 3.49 to 4.03 Å and 4 B at 3.52 to 3.95 Å", "Rb2": "8 Se at 3.52 to 3.99 Å and 3 B (1 at 3.66, 1 at 3.79 and 1 at 3.87 Å) [1 more B at 4.06 Å]", "Rb3": "8 Se at 3.45 to 3.84 Å and 2 B at 3.72 and 3.74 Å [1 more B at 3.94 Å]", "Rb4": "8 Se at 3.65 to 4.08 Å and 1 B at 3.84 Å [3 more B at 4.27 to 4.37 Å]", "B1, B2 and B6": "3 Se at 1.90 to 1.99 Å", "B3, B4, B5, B7, B8 and B9": "5 B at 1.76 to 1.79 Å and 1 Se at 1.99 to 2.01 Å", "Se1 and Se7": "1 B at 1.90 Å and 5 Rb at 3.45 to 3.99 Å", "Se2": "1 B at 1.90 Å and 6 Rb at 3.55 to 4.03 Å", "Se3 and Se9": "2 B at 1.97 to 2.00 Å (97° apart) and 2 Rb at 3.50 to 3.64 Å", "Se4, Se5, Se6 and Se8": "2 B at 1.97 to 2.01 Å (97 to 98° apart) and 3 Rb at 3.55 to 4.08 Å"}, "lowest_mixture_of_other_formulas": [{"formula": "RbBSe2", "space_group": "R-3c", "share_of_atoms": 0.436, "formation_energy_eV_per_atom": -0.783, "structure_is_by_analogy": true}, {"formula": "B7Se3", "space_group": "C2/m", "share_of_atoms": 0.394, "formation_energy_eV_per_atom": -0.208, "structure_is_from": "our own calculations"}, {"formula": "Rb3BSe3", "space_group": "P2_1/c", "share_of_atoms": 0.17, "formation_energy_eV_per_atom": -1.09, "structure_is_by_analogy": true}], "energy_above_that_mixture_meV_per_atom": -86}, "measured": ["Measured at an unlisted temperature: a = 10.450 Å, b = 10.512 Å, c = 10.946 Å, α = 91.16°, β = 104.53° and γ = 109.11° (Lindemann et al., Zeitschrift für anorganische und allgemeine Chemie, 1999; COD 1511431). The relaxed volume is 2.2% larger. In the measured cell, the relaxed fractional coordinates put every atom within 0.10 Å of its measured place.", "Measured: volume 24.84 Å³/atom (diffraction)."], "structure": {"cell": {"a": 10.497, "b": 10.639, "c": 11.035, "alpha": 91.17, "beta": 104.54, "gamma": 109.55}, "sites": [["Rb", "2i", 0.1129, 0.3743, 0.1325], ["Rb", "2i", 0.1387, 0.0033, 0.3661], ["Rb", "2i", 0.2521, 0.63, 0.4751], ["Rb", "2i", 0.3277, 0.3845, 0.7474], ["B", "2i", 0.1357, 0.8206, 0.6853], ["B", "2i", 0.165, 0.76, 0.143], ["B", "2i", 0.3373, 0.9673, 0.0167], ["B", "2i", 0.3737, 0.8617, 0.9147], ["B", "2i", 0.3793, 0.0242, 0.8765], ["B", "2i", 0.4231, 0.2574, 0.254], ["B", "2i", 0.4398, 0.8687, 0.0806], ["B", "2i", 0.4519, 0.1347, 0.0202], ["B", "2i", 0.4891, 0.0377, 0.1444], ["Se", "2i", 0.0147, 0.6504, 0.2035], ["Se", "2i", 0.0231, 0.2594, 0.4559], ["Se", "2i", 0.1486, 0.9123, 0.0494], ["Se", "2i", 0.2174, 0.7104, 0.7997], ["Se", "2i", 0.2253, 0.0195, 0.7238], ["Se", "2i", 0.3426, 0.7218, 0.1716], ["Se", "2i", 0.4024, 0.376, 0.3722], ["Se", "2i", 0.4035, 0.29, 0.0742], ["Se", "2i", 0.472, 0.1001, 0.3092]], "relaxed_in": "r²SCAN", "before_relaxation": {"source": "a measured one from the Crystallography Open Database", "space_group": "P-1", "cell": {"a": 10.45, "b": 10.512, "c": 10.946, "alpha": 91.16, "beta": 104.53, "gamma": 109.11}, "sites": [["Rb", "2i", 0.1124, 0.3712, 0.1317], ["Rb", "2i", 0.1416, 0.0034, 0.3696], ["Rb", "2i", 0.2524, 0.6274, 0.4736], ["Rb", "2i", 0.3279, 0.3829, 0.7445], ["B", "2i", 0.133, 0.8165, 0.684], ["B", "2i", 0.1696, 0.7615, 0.1455], ["B", "2i", 0.3386, 0.9691, 0.0177], ["B", "2i", 0.3718, 0.8598, 0.9139], ["B", "2i", 0.3783, 0.0251, 0.8769], ["B", "2i", 0.4223, 0.2567, 0.261], ["B", "2i", 0.4433, 0.8707, 0.0846], ["B", "2i", 0.4496, 0.1379, 0.0208], ["B", "2i", 0.4907, 0.0345, 0.1446], ["Se", "2i", 0.0139, 0.6492, 0.2041], ["Se", "2i", 0.0232, 0.2599, 0.4566], ["Se", "2i", 0.1486, 0.9143, 0.0509], ["Se", "2i", 0.2179, 0.7083, 0.7997], ["Se", "2i", 0.2226, 0.0205, 0.7235], ["Se", "2i", 0.3423, 0.7185, 0.172], ["Se", "2i", 0.3965, 0.3724, 0.3773], ["Se", "2i", 0.4031, 0.2927, 0.0781], ["Se", "2i", 0.4739, 0.0984, 0.3134]]}}, "notes_on_the_results": {"notes": ["DFT reaches this structure both by itself and after a learned potential has taken the relaxation's first steps. No distortion of lower symmetry was looked for, except any that an order of spins or orbitals brings, so the crystal may be unstable against one.", "Its formula gives only the ratio of its atoms. Judged by their distances, some form B18Se18 groups.", "Through its 1 to 3 Se, each B shares corners with 1 to 2 B (B–Se–B 97 to 98°). That count leaves out Rb.", "The relaxed crystal is itself among the listed phases, one from the Materials Project, and the Materials Project or the COD lists a sample in its space group.", "No moments survive from a start with parallel spins.", "The band gap is indirect, from the zone-boundary point k = (0, 0.5, 0) to Γ. The least direct gap lies at Γ. Here k is in the reciprocal axes of the conventional cell."]}, "run_times": {"relaxation_and_ground_state": ["The learned potential PET-MAD, first guess at the structure, which DFT may not use (44 atoms): 19 s on 4 vCPUs (AMD EPYC).", "r²SCAN single point, 3 runs (44 atoms): from 20 s (12 k-points, spin-polarised) to 28 s (36 k-points) on 16 vCPUs (AMD EPYC), summing to 71 s.", "r²SCAN relaxation, 2 runs (44 atoms): 20 s (8 k-points, 5 steps) and 27 s (12 k-points, 6 steps) on 16 vCPUs (AMD EPYC).", "r²SCAN single point with band energies, 2 runs (44 atoms, 12 k-points): 29 s (bands at 29 k-points) and 55 s (bands at 77 k-points) on 16 vCPUs (AMD EPYC).", "Together these used 55 vCPU-minutes."]}}